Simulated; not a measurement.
{"formula": "Ba2PdHfO6", "space_group": "Fm-3m", "property": "Seebeck coefficient against doping and temperature", "of": {"carriers": "electrons"}, "method": {"name": "Boltzmann equation at a constant relaxation time, on r²SCAN's bands with spin–orbit coupling", "program": "The DFT code and BoltzTraP2 26.3.1", "known_error": "In our only tests with gaps over 1 eV in r²SCAN, on three oxides and TiCoSb, whose gaps reach 2.2 eV, it fell short of all 14 measured coefficients, typically by a third."}, "notes": ["BoltzTraP2 interpolated the bands from 192 k-points that symmetry leaves distinct, and misses further points near the edges by about 1 meV.", "Each mass is that of one parabolic band with as many electrons and the same conductivity or Seebeck coefficient. Those are of the electrons alone, and count the undoped crystal's own among them.", "While one sign of carrier conducts, the coefficient depends on how the relaxation time changes with energy, and not on its length. The second set of values has scattering in proportion to the density of states, which in doped crystals missed measurements by more, nearly always falling short, and sometimes had the wrong sign.", "Doping only moves the Fermi level in the static crystal's bands, which is crude at 10²¹ per cm³. Phonon drag and polarons are left out, and whether the crystal can be so doped or so heated isn't calculated.", "The remaining notes are on the crystal's structure and ground state.", "In our tests on compounds of Rh, Ir, Pd, Pt or Au with oxygen or a halogen, the gap in r²SCAN was typically 30 to 50% narrower than HSE06's, which may itself be too wide."], "caution": "Some of these results are doubtful; see the notes after them.", "structure": {"cell": {"a": 8.168}, "sites": [["Ba", "8c", 0.25, 0.25, 0.25], ["Pd", "4a", 0, 0, 0], ["Hf", "4b", 0.5, 0.5, 0.5], ["O", "24e", 0.2469, 0, 0]], "relaxed_in": "r²SCAN", "starting_structure": "a calculated one from the Alexandria database"}, "values": {"net_doping_per_cm3": [1e+18, 1e+19, 1e+20, 1e+21], "seebeck_coefficient_microvolt_per_K": {"300 K": [-651, -453, -257, -93], "600 K": [-731, -533, -336, -148], "900 K": [-768, -574, -376, -182]}, "seebeck_coefficient_with_scattering_by_density_of_states_microvolt_per_K": {"300 K": [-613, -415, -219, -64], "600 K": [-693, -495, -298, -119], "900 K": [-738, -542, -345, -156]}, "conductivity_over_relaxation_time_1e18_per_ohm_m_s": {"300 K": [0.058, 0.58, 5.7, 50], "600 K": [0.05, 0.5, 5.0, 45], "900 K": [0.045, 0.44, 4.4, 41]}, "undoped_seebeck_coefficient_microvolt_per_K": {"900 K": -700}, "undoped_seebeck_coefficient_with_scattering_by_density_of_states_microvolt_per_K": {"900 K": -834}, "undoped_conductivity_over_relaxation_time_1e18_per_ohm_m_s": {"900 K": 0.0059}, "undoped_carriers_of_each_sign_per_cm3": {"900 K": 1.2e+17}, "fermi_level_above_the_conduction_band_bottom_eV": {"300 K": [-0.14, -0.08, -0.01, 0.09], "600 K": [-0.33, -0.21, -0.09, 0.06], "900 K": [-0.53, -0.36, -0.18, 0.03]}, "conductivity_mass_in_electron_masses": {"300 K": [0.48, 0.48, 0.49, 0.57], "600 K": [0.56, 0.56, 0.57, 0.62], "900 K": [0.64, 0.64, 0.64, 0.69]}, "seebeck_mass_in_electron_masses": {"300 K": [3.4, 3.4, 3.3, 3.3], "600 K": [3.1, 3.1, 3.1, 3.0], "900 K": [2.9, 2.9, 2.9, 2.7]}, "highest_power_factor_over_relaxation_time_1e10_W_per_m_K2_s": {"300 K": 49, "600 K": 100, "900 K": 140}, "doping_at_that_power_factor_per_cm3": {"300 K": 4e+20, "600 K": 8e+20, "900 K": 1e+21}, "seebeck_coefficient_at_that_power_factor_microvolt_per_K": {"300 K": -150, "600 K": -168, "900 K": -182}, "gap_of_these_bands_eV": 1.48}, "ground_state": {"method": "r²SCAN", "program": "dft", "energy_above_hull_meV_per_atom": 25, "magnetic_order": "none"}, "notes_on_the_results": {"notes": ["The bands have a gap of 1.48 eV, against a gap of 1.53 eV without spin–orbit coupling.", "Within 0.3 eV of their bottom, the conduction bands have minima at X (one valley), at Γ (one valley, 0.01 eV higher) and at X (3 valleys, 0.09 eV higher). Valleys with a barrier of under 15 meV between them count as one.", "The undoped values hang on the gap, and the coefficient above all on the assumption that electrons and holes have the same relaxation time. At 300 and 600 K the gap is too wide for the sums to give them.", "The highest power factor is sought among the dopings of 10¹⁷ to 10²¹ per cm³ that give the coefficient the carriers' own sign, and leave the Fermi level within 0.5 eV of the gap. At 900 K it is still rising at one of those limits."]}, "run_times": {"this_property": ["r²SCAN+SOC single point with band energies (10 atoms, 4×4×4 k-mesh, bands at 20 k-points): 29 s on 4 vCPUs (Intel Xeon).", "r²SCAN+SOC single point with band energies, 2 runs (10 atoms, 4×4×4 k-mesh): 19 s (bands at 82 k-points) and 38 s (bands at 122 k-points) on 16 vCPUs (Intel Xeon).", "BoltzTraP2, band interpolation and Boltzmann transport (10 atoms, 11 bands, 192 irreducible k-points): 6 s on 4 vCPUs (AMD EPYC).", "BoltzTraP2, band interpolation and search for valleys (10 atoms, 11 bands, 192 irreducible k-points): 3 s on 4 vCPUs (AMD EPYC).", "Together these used 18 vCPU-minutes."]}}